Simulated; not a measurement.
{"material": "amorphous SiO₂/largely crystalline HfO₂ with an oxide layer of 50% Hg and 50% Zr", "family": "dipole layers between amorphous silica and largely crystalline hafnia", "design": {"dopant": "Zr", "codopant": "Hg", "share": 50}, "added_cations_1e14_per_cm2": {"Hg": 3.63, "Zr": 3.63}, "method": "Learned potentials made this structure. NEP89 quenched the two films, and PET-MAD relaxed them, and then, with every mass set to 25 u, melted the middle of the stack at 5000 K, held it at 3200 K for 4.5 ps, cooled it to 1400 K in 9 ps and then to 100 K, and relaxed it. r²SCAN at 500 eV (PAW, Γ point, dipole correction) then relaxed it for up to 12 steps, towards 0.12 eV/Å. Atoms tagged 0 stayed where the potentials put them, and those tagged 2 moved as one body. The undoped stacks' and crystalline oxides' values were calculated beforehand in the DFT code, with the same PAW files. A threshold shift is the vacuum step of a blank, which is the same stack with a layer of HfO₂, less this stack's.", "check_against_measurements": "This method missed its check: for six elements, differences between mean shifts were 0.32 V off, where 0.25 was allowed and predicting no change gives 0.44. That supports a large change's direction, and not its size. The other quantities are unchecked. No measured shift was compared for Hg. No measured shift was compared for Zr.", "limits": "There is no silicon channel, gate metal or fixed charge, and the layer was put at the interface by hand. The potentials have no explicit long-range electrostatics. PET-MAD's energies favour large dipoles more than r²SCAN's do, so it probably exaggerates differences between layers. The slab's free faces can set its gap. The melt's height is fixed by an assumed volume for each oxide, which the added thickness mostly repeats.", "note": "This is one small glass. Its step scatters from glass to glass by 0.6 to 1.2 V, depending on the layer, so only the mean of many is a prediction. A state's shares are as the DFT code divides it among the atoms, and another division would give other shares.", "zero_of_the_shifts": "The blank only adds HfO₂ to HfO₂, which should shift nothing, yet its vacuum step lies 0.26 ± 0.05 V from that of the stack with no layer, for an unknown cause. So the zero of these shifts is unsure by about that much, and those from the blank were mostly more negative than the measured ones.", "r2SCAN": {"vacuum_step_hafnia_less_silica_eV": -1.727, "slab_gap_eV": 3.102, "highest_filled_state_shares": {"Si": 0.01, "O": 0.95, "Hf": 0.01, "Hg": 0.01, "Zr": 0.01}, "lowest_empty_state_shares": {"Si": 0.02, "O": 0.48, "Hf": 0.05, "Hg": 0.4, "Zr": 0.05}, "threshold_shift_V": 0.354, "largest_force_left_eV_per_angstrom": 0.106, "dopants": {"Hg": {"effective_coordination_number": 2.14, "oxygen_bond_angstrom": 2.033, "share_of_its_oxygens_on_Si": 0.67, "share_of_its_oxygens_on_Hf": 0.33}, "Zr": {"effective_coordination_number": 4.91, "oxygen_bond_angstrom": 2.034, "share_of_its_oxygens_on_Si": 0.45, "share_of_its_oxygens_on_Hf": 0.55}}, "Si_O_Si_bridges": 38, "oxygens_on_one_Si": 20, "O_O_bonds": 0}, "structure_from_the_learned_potentials": {"cell_angstrom": [10.5, 10.5, 29.0], "elements": "Si Si Si O Si O Si O O O O Si Si Si Si O O Si O Si Si O O Si O Si O O Si O O Si O Si O Si Si O Si Si Si O O O O O O O O Si O O O O Si O O O O O O O O O O O O O O O O O O Hf Hf O O O O O O O O O Hf O O O O O O O O Hf O O O Hf O Hf O O Hf O Hf Hf Hf O O O Hf O O Hf Hf O O Hf O O Hf Hf O O O Hf Hf O O Hf Hf O Hf O O O O Hf Hf O O Hf O O Hg O O O O Hg O O Zr O O Hg O Hg Zr O O Zr O Zr", "tags": "10111100011101110101110110100110100001000111000001010100100100000101011121111211211122212221211122121122112222222211222211212111121121211212122111111111111111111111", "positions_angstrom": [[0.716, 8.112, 14.164], [4.583, 10.281, 6.15], [8.907, 6.722, 12.272], [7.858, 9.37, 14.267], [3.168, 10.461, 16.656], [8.477, 3.96, 10.081], [7.96, 3.932, 8.536], [3.571, 0.845, 5.393], [2.392, 4.998, 7.655], [10.054, 7.457, 13.216], [5.662, 6.804, 9.725], [8.592, 5.154, 16.317], [2.43, 1.911, 5.91], [4.286, 4.147, 12.944], [5.129, 2.882, 10.477], [3.086, 0.812, 9.965], [4.439, 0.126, 7.753], [4.575, 5.814, 10.502], [9.932, 1.533, 7.409], [9.215, 3.77, 11.52], [7.803, 1.289, 11.145], [6.549, 1.126, 13.762], [4.771, 2.489, 8.931], [6.829, 10.152, 13.25], [5.693, 4.004, 13.741], [3.667, 1.329, 8.555], [3.185, 6.194, 9.743], [2.744, 3.464, 5.481], [8.448, 7.494, 6.707], [1.749, 0.094, 17.534], [1.886, 1.627, 19.759], [3.612, 7.319, 6.438], [1.45, 9.367, 13.375], [7.721, 10.218, 5.969], [0.664, 5.128, 5.789], [2.115, 6.365, 8.486], [6.062, 6.389, 8.176], [4.204, 5.604, 12.114], [2.249, 4.91, 6.03], [8.604, 1.15, 8.262], [9.87, 1.815, 5.805], [5.421, 4.444, 10.282], [10.449, 9.024, 10.078], [9.088, 6.981, 10.664], [9.361, 3.34, 5.468], [0.924, 1.578, 5.34], [7.606, 2.42, 8.078], [9.434, 7.773, 7.985], [8.337, 8.736, 5.667], [10.03, 7.594, 9.492], [4.711, 6.505, 7.316], [4.162, 2.93, 11.81], [7.852, 10.403, 7.582], [7.564, 10.335, 11.817], [9.651, 4.77, 6.211], [9.295, 4.494, 7.784], [0.72, 6.519, 9.237], [6.132, 10.405, 5.624], [3.072, 6.178, 5.381], [8.97, 5.084, 12.443], [4.128, 8.732, 5.851], [7.008, 7.414, 7.401], [8.808, 6.131, 5.877], [6.715, 4.896, 8.166], [2.352, 7.602, 7.447], [0.929, 2.507, 15.54], [8.712, 0.802, 5.226], [0.238, 8.612, 15.705], [2.51, 1.845, 7.537], [8.785, 1.0, 9.863], [7.447, 7.164, 12.755], [0.293, 3.4, 11.619], [8.6, 1.675, 23.701], [3.086, 7.028, 19.575], [3.006, 10.451, 19.729], [4.883, 6.558, 14.92], [7.284, 1.777, 19.86], [8.57, 3.426, 21.746], [6.2, 1.742, 16.478], [6.89, 7.493, 18.92], [0.916, 8.661, 23.774], [4.407, 8.716, 20.033], [3.955, 2.915, 17.833], [1.476, 3.37, 18.025], [4.725, 5.164, 22.231], [8.604, 8.668, 23.71], [8.568, 10.415, 21.754], [8.156, 3.775, 15.591], [5.845, 3.417, 21.934], [3.355, 1.668, 23.713], [8.573, 6.926, 21.745], [6.761, 10.27, 18.58], [0.6, 6.92, 21.945], [3.008, 3.386, 19.546], [3.396, 1.157, 15.656], [9.8, 5.074, 20.032], [3.356, 8.659, 23.701], [7.314, 6.917, 23.327], [4.43, 1.642, 20.1], [9.98, 5.172, 22.232], [1.966, 7.175, 17.68], [7.221, 5.303, 20.264], [7.309, 3.421, 23.327], [3.321, 6.897, 21.753], [8.669, 6.779, 19.64], [5.581, 8.736, 18.036], [9.98, 8.667, 22.244], [3.315, 10.42, 21.756], [3.316, 3.408, 21.747], [3.354, 5.155, 23.707], [9.981, 1.669, 22.239], [0.914, 1.67, 23.769], [0.911, 5.17, 23.765], [7.312, 10.419, 23.335], [8.411, 0.033, 19.706], [7.887, 6.375, 15.538], [0.593, 3.419, 21.948], [2.065, 10.415, 23.344], [6.165, 8.665, 23.758], [0.594, 10.417, 21.961], [8.232, 3.591, 19.581], [5.999, 5.548, 18.739], [6.16, 5.168, 23.756], [3.348, 8.953, 16.153], [8.601, 5.176, 23.698], [0.869, 5.38, 17.827], [5.738, 1.725, 18.411], [6.37, 1.902, 10.763], [10.194, 5.212, 16.274], [2.064, 6.911, 23.338], [0.579, 8.704, 17.704], [1.828, 8.799, 19.544], [4.724, 1.669, 22.237], [9.578, 10.37, 17.876], [6.162, 1.674, 23.76], [9.837, 1.471, 20.082], [9.365, 8.724, 20.108], [4.732, 8.663, 22.234], [2.74, 3.112, 15.975], [5.84, 10.418, 21.95], [5.504, 9.178, 13.307], [2.064, 3.415, 23.336], [5.846, 6.914, 21.936], [4.475, 5.169, 20.037], [0.613, 2.961, 13.579], [4.487, 6.884, 18.001], [8.474, 2.41, 12.144], [6.281, 8.65, 16.27], [1.874, 7.013, 14.466], [8.419, 10.025, 16.123], [2.536, 5.074, 16.562], [3.196, 3.855, 14.131], [6.691, 2.727, 14.861], [4.225, 0.008, 17.977], [10.064, 7.09, 18.204], [1.518, 10.14, 9.991], [8.065, 5.337, 17.892], [3.467, 9.384, 13.333], [6.606, 7.469, 14.552], [6.389, 3.621, 18.482], [2.039, 5.294, 19.598], [3.231, 6.853, 15.874], [9.318, 2.936, 18.023], [0.302, 1.743, 18.273]]}, "structure_after_r2SCAN": {"cell_angstrom": [10.5, 10.5, 29.0], "elements": "Si Si Si O Si O Si O O O O Si Si Si Si O O Si O Si Si O O Si O Si O O Si O O Si O Si O Si Si O Si Si Si O O O O O O O O Si O O O O Si O O O O O O O O O O O O O O O O O O Hf Hf O O O O O O O O O Hf O O O O O O O O Hf O O O Hf O Hf O O Hf O Hf Hf Hf O O O Hf O O Hf Hf O O Hf O O Hf Hf O O O Hf Hf O O Hf Hf O Hf O O O O Hf Hf O O Hf O O Hg O O O O Hg O O Zr O O Hg O Hg Zr O O Zr O Zr", "tags": "10111100011101110101110110100110100001000111000001010100100100000101011121111211211122212221211122121122112222222211222211212111121121211212122111111111111111111111", "positions_angstrom": [[0.645, 8.182, 13.872], [4.583, 10.281, 6.15], [8.857, 6.656, 12.116], [7.715, 9.296, 13.839], [3.149, 10.484, 16.193], [8.444, 3.899, 10.094], [7.96, 3.932, 8.536], [3.571, 0.845, 5.393], [2.392, 4.998, 7.655], [9.945, 7.504, 13.0], [5.663, 6.845, 9.71], [8.615, 5.097, 15.84], [2.43, 1.911, 5.91], [4.117, 4.162, 12.812], [5.09, 2.938, 10.437], [3.072, 0.79, 9.95], [4.439, 0.126, 7.753], [4.579, 5.862, 10.474], [9.932, 1.533, 7.409], [9.16, 3.686, 11.528], [7.722, 1.282, 11.065], [6.142, 0.943, 13.388], [4.771, 2.489, 8.931], [6.598, 10.011, 12.882], [5.486, 3.905, 13.652], [3.667, 1.329, 8.555], [3.187, 6.233, 9.728], [2.744, 3.464, 5.481], [8.448, 7.494, 6.707], [1.773, 0.034, 17.136], [1.843, 1.675, 19.237], [3.612, 7.319, 6.438], [1.34, 9.444, 13.041], [7.721, 10.218, 5.969], [0.664, 5.128, 5.789], [2.115, 6.365, 8.486], [6.062, 6.389, 8.176], [4.158, 5.649, 12.059], [2.249, 4.91, 6.03], [8.604, 1.15, 8.262], [9.87, 1.815, 5.805], [5.425, 4.491, 10.27], [10.433, 8.982, 10.097], [9.036, 6.877, 10.516], [9.361, 3.34, 5.468], [0.924, 1.578, 5.34], [7.606, 2.42, 8.078], [9.434, 7.773, 7.985], [8.337, 8.736, 5.667], [10.03, 7.568, 9.463], [4.711, 6.505, 7.316], [4.021, 2.971, 11.664], [7.852, 10.403, 7.582], [7.414, 10.269, 11.504], [9.651, 4.77, 6.211], [9.295, 4.494, 7.784], [0.726, 6.502, 9.233], [6.132, 10.405, 5.624], [3.072, 6.178, 5.381], [9.052, 5.04, 12.39], [4.128, 8.732, 5.851], [7.008, 7.414, 7.401], [8.808, 6.131, 5.877], [6.715, 4.896, 8.166], [2.352, 7.602, 7.447], [0.832, 2.25, 15.506], [8.712, 0.802, 5.226], [0.192, 8.701, 15.388], [2.51, 1.845, 7.537], [8.816, 1.071, 9.866], [7.33, 6.998, 12.444], [0.174, 3.116, 11.613], [8.574, 1.739, 23.176], [3.029, 7.105, 19.104], [2.958, 10.528, 19.211], [4.884, 6.4, 14.759], [7.237, 1.832, 19.357], [8.544, 3.49, 21.222], [6.401, 1.654, 16.04], [6.83, 7.503, 18.404], [0.889, 8.725, 23.25], [4.369, 8.776, 19.527], [3.936, 2.968, 17.356], [1.442, 3.472, 17.643], [4.698, 5.227, 21.706], [8.577, 8.732, 23.186], [8.541, 10.479, 21.23], [8.149, 3.759, 15.06], [5.818, 3.481, 21.41], [3.328, 1.732, 23.188], [8.546, 6.99, 21.22], [6.711, 10.272, 18.178], [0.574, 6.984, 21.42], [2.97, 3.451, 19.092], [3.333, 1.228, 15.238], [9.792, 5.138, 19.477], [3.329, 8.723, 23.176], [7.288, 6.981, 22.802], [4.391, 1.705, 19.598], [9.954, 5.236, 21.707], [1.87, 7.275, 17.285], [7.186, 5.338, 19.742], [7.282, 3.485, 22.802], [3.294, 6.961, 21.228], [8.589, 6.821, 19.115], [5.516, 8.781, 17.567], [9.954, 8.73, 21.719], [3.288, 10.484, 21.231], [3.289, 3.472, 21.222], [3.327, 5.218, 23.182], [9.954, 1.733, 21.714], [0.887, 1.734, 23.244], [0.884, 5.233, 23.24], [7.285, 10.483, 22.81], [8.399, 0.132, 19.191], [7.964, 6.377, 15.105], [0.566, 3.483, 21.424], [2.038, 10.479, 22.819], [6.138, 8.728, 23.234], [0.567, 10.48, 21.436], [8.203, 3.628, 19.051], [5.945, 5.563, 18.219], [6.133, 5.232, 23.231], [3.44, 8.989, 15.704], [8.574, 5.24, 23.173], [0.768, 5.462, 17.467], [5.73, 1.746, 17.913], [6.334, 1.982, 10.726], [10.226, 5.115, 15.836], [2.037, 6.975, 22.813], [0.44, 8.776, 17.446], [1.768, 8.851, 19.178], [4.697, 1.732, 21.712], [9.522, 10.469, 17.363], [6.135, 1.738, 23.235], [9.788, 1.583, 19.563], [9.418, 8.789, 19.502], [4.705, 8.727, 21.709], [2.649, 3.152, 15.717], [5.813, 10.482, 21.425], [5.355, 8.942, 12.865], [2.038, 3.479, 22.811], [5.82, 6.977, 21.411], [4.455, 5.19, 19.537], [0.46, 2.655, 13.551], [4.414, 6.937, 17.544], [8.294, 2.375, 12.217], [6.297, 8.65, 15.845], [1.85, 7.109, 14.082], [8.356, 10.0, 15.647], [2.479, 5.135, 16.241], [2.916, 3.916, 13.866], [6.74, 2.588, 14.346], [4.226, 0.091, 17.491], [9.938, 7.096, 17.652], [1.497, 10.118, 9.971], [8.042, 5.312, 17.404], [3.35, 9.289, 12.932], [6.535, 7.364, 14.232], [6.347, 3.646, 17.966], [2.011, 5.369, 19.186], [3.17, 6.874, 15.523], [9.255, 2.97, 17.481], [0.268, 1.82, 17.665]]}, "run_times": ["melt and quench of 2 cells with the learned potential PET-MAD, 64 runs (164 atoms): 2,432 to 6,068 s each on 4 vCPUs (AMD EPYC, Intel Xeon).", "r²SCAN relaxation, 117 runs (164 atoms): 139 to 2,108 s each on 16 vCPUs (AMD EPYC, Intel Xeon).", "HSE06 single point, 2 runs (164 atoms): 415 to 482 s each on 16 vCPUs (AMD EPYC)."]}